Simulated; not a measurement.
{"formula": "Ca5Ga6O14", "space_group": "Cmc2_1", "property": "lattice thermal conductivity", "of": {"temperature_K": 300}, "method": {"name": "the phonons' Boltzmann equation with three-phonon, four-phonon and isotope scattering, and wave-like tunnelling between branches, on forces from r²SCAN", "program": "The DFT code, phono3py 4.13 and FourPhonon 1.3, with our own scripts for the force constants", "known_error": "In our test of r²SCAN near 300 K on 44 crystals that are bonded in three dimensions, it lay typically 13% above single crystals' measured values and 50% above polycrystals', and one in ten was off by a factor of 2."}, "notes": ["The crystal is taken as perfectly ordered, and any mixing of its elements on one kind of site, as in a solid solution, would usually lower the conductivity, and greatly if their masses differ widely.", "The conductivity is a mean over directions, for the perfect lattice as it is at 0 K, whether or not that survives to this temperature.", "The force constants were fitted to the forces in 70 randomly displaced supercells, with Born charges found by perturbation theory with r²SCAN.", "The strongest bonds set the cubic forces' share, which says little of a loosely held atom.", "The carriers' medians are weighted by the heat that each mode carries, and that of the free path needn't be the product of the other two. These medians follow whichever modes still carry the heat, so more scattering can raise them.", "Branches are counted from the lowest at each wavevector.", "The phonons' mesh has 90 wavevectors, and a listed mode's share of the heat is that of all its equivalent wavevectors together. The modes nearest Γ also stand for the longer waves that the mesh misses, so their shares, and those of the lowest frequencies, depend on the mesh.", "Tunnelling between branches is in the conductivity, and is left out of the shares of the heat and of the medians.", "The grains' walls are taken to scatter every phonon. The values by axis within one grain have the bulk crystal's tunnelling.", "An element's sites are numbered in the order in which the structure lists them.", "Wavevectors q are in the reciprocal axes of the conventional cell.", "The remaining notes are on the crystal's structure and ground state.", "The gap in r²SCAN is typically 20 to 30% too narrow, by our tests."], "values": {"conductivity_W_per_m_K": 2.3, "conductivity_by_axis_W_per_m_K": {"a": 2.0, "b": 2.1, "c": 2.6}, "isotopically_pure_conductivity_W_per_m_K": 2.3, "conductivity_in_100_nm_grains_W_per_m_K": 1.8, "conductivity_by_axis_within_one_100_nm_grain_W_per_m_K": {"a": 1.8, "b": 1.8, "c": 1.9}, "frequency_below_which_heat_is_carried_in_100_nm_grains_cm-1": {"50%": 61, "90%": 220}, "percent_of_heat_by_the_lowest_three_branches_in_100_nm_grains": 57, "lattice_thermal_diffusivity_mm2_per_s": 0.96, "isochoric_heat_capacity_MJ_per_m3_K": 2.36, "heat_carriers": {"median_free_path_nm": 27, "median_speed_km_per_s": 3.1, "median_lifetime_ps": 6.7, "percent_of_heat_capacity_that_carries_half_the_heat": 0.32}, "frequency_below_which_heat_is_carried_cm-1": {"50%": 48, "90%": 166}, "percent_of_heat_by_frequency_cm-1": {"0 to 50": 50, "50 to 100": 33, "100 to 150": 6, "150 to 200": 4, "200 to 250": 1, "250 to 300": 1, "300 to 350": 1, "over 350": 4}, "percent_of_heat_by_branch": {"1": 16, "2": 29, "3": 20, "4": 7, "5": 5, "6": 1, "7 to 150": 22}, "modes_that_carry_the_most_heat": [{"branch": 3, "at": "q = (0, 0, 1/5)", "equivalent_wavevectors": 2, "frequency_cm-1": 42, "speed_km_per_s": 6.4, "lifetime_ps": 25, "percent_of_heat": 10.7}, {"branch": 2, "at": "q = (1/3, 0, 1/5)", "equivalent_wavevectors": 4, "frequency_cm-1": 39, "speed_km_per_s": 3.7, "lifetime_ps": 19, "percent_of_heat": 7.5}, {"branch": 2, "at": "q = (0, 1/3, 1/5)", "equivalent_wavevectors": 4, "frequency_cm-1": 43, "speed_km_per_s": 3.5, "lifetime_ps": 16, "percent_of_heat": 6.0}, {"branch": 4, "at": "q = (0, 1/3, 0)", "equivalent_wavevectors": 2, "frequency_cm-1": 64, "speed_km_per_s": 5.9, "lifetime_ps": 6.9, "percent_of_heat": 4.8}, {"branch": 3, "at": "q = (1/3, 0, 0)", "equivalent_wavevectors": 2, "frequency_cm-1": 62, "speed_km_per_s": 5.8, "lifetime_ps": 6.0, "percent_of_heat": 3.9}, {"branch": 2, "at": "q = (0, 0, 1/5)", "equivalent_wavevectors": 2, "frequency_cm-1": 21, "speed_km_per_s": 3.3, "lifetime_ps": 29, "percent_of_heat": 3.2}, {"branch": 1, "at": "q = (1/3, 1/3, 1/5)", "equivalent_wavevectors": 8, "frequency_cm-1": 48, "speed_km_per_s": 3.0, "lifetime_ps": 6.1, "percent_of_heat": 2.9}, {"branch": 5, "at": "q = (0, 1/3, 1/5)", "equivalent_wavevectors": 4, "frequency_cm-1": 73, "speed_km_per_s": 5.4, "lifetime_ps": 3.2, "percent_of_heat": 2.8}], "heat_capacity_weighted_anharmonic_linewidth_percent_of_frequency": 3.0, "cubic_forces_at_classical_thermal_displacements_percent_of_harmonic": 17, "four_phonon_percent_of_heat_carrying_phonons_scattering": 13, "tunnelling_percent_of_conductivity": 33}, "structure": {"cell": {"a": 11.49, "b": 11.269, "c": 10.473}, "sites": [["Ca", "4a", 0, 0.0268, 0], ["Ca", "8b", 0.1427, 0.316, 0.0452], ["Ca", "8b", 0.1586, 0.3999, 0.4974], ["Ga", "4a", 0, 0.1997, 0.3049], ["Ga", "4a", 0, 0.4997, 0.2799], ["Ga", "8b", 0.1437, 0.1453, 0.7371], ["Ga", "8b", 0.244, 0.097, 0.2687], ["O", "4a", 0, 0.1129, 0.6723], ["O", "4a", 0, 0.2005, 0.1314], ["O", "4a", 0, 0.3534, 0.3672], ["O", "4a", 0, 0.4884, 0.1082], ["O", "8b", 0.1253, 0.1245, 0.3794], ["O", "8b", 0.1263, 0.4342, 0.8665], ["O", "8b", 0.1608, 0.1494, 0.9096], ["O", "8b", 0.2138, 0.2781, 0.6626], ["O", "8b", 0.2346, 0.028, 0.654]], "relaxed_in": "r²SCAN", "starting_structure": "a calculated one from the Materials Project"}, "ground_state": {"method": "r²SCAN", "program": "dft", "energy_above_hull_meV_per_atom": 2, "magnetic_order": "none"}, "notes_on_the_results": {"notes": ["The conductivity would be 12% higher without four-phonon scattering, and unchanged in the relaxation-time approximation.", "Our own correction for the longest sound waves, which phono3py's mesh samples poorly, gives 13% of the conductivity.", "Tunnelling isn't calculated again for the mean values without four-phonon scattering, with one isotope of each element and in grains, but is held at 0.75 W/(m K).", "By the fitted force constants, the lowest optical mode at Γ is 59 cm⁻¹, moving the atoms mostly along a, with 57% of its kinetic energy on Ga (23% on Ga4 and 16% on Ga1), 27% on O and 16% on Ca (12% on Ca2); and the lowest mode of the waves that double the cell, at q = (0, 0, 1/2), is 36 cm⁻¹, moving the atoms mostly along a, with 50% of its kinetic energy on Ga (18% on Ga4 and 14% on Ga3), 27% on O and 24% on Ca (11% on Ca2). Under 40 cm⁻¹ the fit can be off by tens of cm⁻¹, and can hide a weak instability.", "A separate calculation of its harmonic spectrum, by frozen waves, found no imaginary mode at its own wavevectors."]}, "run_times": {"this_property": ["Drawing of randomly displaced supercells: 6 s on 4 vCPUs (AMD EPYC).", "r²SCAN single point, 25 runs: from 28 s (150 atoms, 2 k-points) to 9.1 min (250 atoms, 2 k-points) on 4 vCPUs, summing to 50 min.", "r²SCAN single point, 45 runs: from 16 s (150 atoms, 2 k-points) to 2.2 min (250 atoms, 2 k-points) on 16 vCPUs, summing to 31 min.", "r²SCAN single point, 4 runs: from 3 s (150 atoms, 4 k-points) to 3 s (250 atoms, 2 k-points) on one H100 GPU, summing to 12 s.", "r²SCAN DFPT permittivity and Born charges with their ground state (50 atoms, 16 k-points, further k-points of its own for the field's response): 72 s on 16 vCPUs (AMD EPYC).", "phono3py and FourPhonon, phonon Boltzmann transport with three-phonon scattering and randomly sampled four-phonon processes, after a fit of force constants to given forces (50 atoms, 90 three-phonon q-points): 19 min on 16 vCPUs (AMD EPYC).", "Together these used 17 vCPU-hours and 12 s of an H100."]}}